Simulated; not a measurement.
{"formula": "SrZr4N6", "space_group": "Cmcm", "property": "orbital make-up of the electronic states", "method": {"name": "r²SCAN, with Löwdin's projections of the states", "program": "our DFT code", "known_error": "In our tests on 61 crystals, our DFT code and VASP agreed within 0.05 eV on a centre and 1 point on a share nine times in ten, but another choice of orbitals often changes a share by 10 to 60% of itself, and typically moves a centre by 0.1 eV, or by 0.3 for an early metal's d and 0.7 for a metal's p."}, "notes": ["Our DFT code projects the states on free atoms' orbitals, made orthogonal by Löwdin's method, and our own script averages over energy, so counts and shares are approximate.", "A shell's centre is the mean energy of the middle 80% of its filled states, over all its element's atoms, and its marks are the means around their 10% and 90% points. Its count includes its share of the bonds, so a formally empty shell has one too.", "What a shell has below the lowest energy that is counted, as in the 2s bands of N, O and F, is left out, so its count can be short.", "Energies are from the valence-band top, and states are counted down to −12 eV. A shell may have gaps between its marks, so its centre is a mean and needn't be a level. Weight in a distant band can pull a mark far out, and the centre too.", "The shares of the highest filled and the lowest empty state are means over any states that are degenerate with them. Those within 0.3 eV can differ, since a flatter band nearby can outweigh that state.", "The rest of the states lies in shells that aren't named, such as most elements' outer s, or in no orbital, as between the atoms. Most metals' empty p shells aren't projected on, so their neighbours' counts and shares take in part of that weight.", "The empty d shell of Sr is projected on for the shares, and not for the counts.", "The d shell of Sr is wide enough to take in part of the neighbours' states, so its weight in the filled states can be too high."], "structure": {"cell": {"a": 3.245, "b": 10.804, "c": 16.854}, "sites": [["Sr", "4c", 0, 0.1529, 0.25], ["Zr", "8f", 0, 0.1016, 0.6388], ["Zr", "8f", 0, 0.3683, 0.5473], ["N", "4a", 0, 0, 0], ["N", "4c", 0, 0.8281, 0.25], ["N", "8f", 0, 0.2645, 0.0793], ["N", "8f", 0, 0.4739, 0.6499]], "relaxed_in": "r²SCAN", "starting_structure": "a calculated one from the Alexandria database"}, "values": {"filled_shells": {"Zr 4d": {"electrons_per_atom": 2.1, "centre_eV": -2.84, "lower_mark_eV": -4.3, "upper_mark_eV": -1.2}, "N 2p": {"electrons_per_atom": 4.2, "centre_eV": -2.2, "lower_mark_eV": -3.9, "upper_mark_eV": -0.6}}, "shares_within_0.3_eV_of_the_valence_band_top_percent": {"N 2p": 83, "Zr 4d": 12, "Sr 4d": 3, "the rest": 3}, "shares_within_0.3_eV_of_the_conduction_band_bottom_percent": {"Zr 4d": 59, "N 2p": 34, "Sr 4d": 3, "the rest": 3}, "shares_of_the_highest_filled_state_percent": {"N 2p": 82, "Zr 4d": 13, "Sr 4d": 3, "the rest": 2}, "shares_of_the_lowest_empty_state_percent": {"Zr 4d": 53, "N 2p": 36, "Sr 4d": 8, "the rest": 3}}, "ground_state": {"method": "r²SCAN", "program": "our DFT code", "energy_above_hull_meV_per_atom": 0, "magnetic_order": "none"}, "notes_on_the_results": {"notes": ["The remaining notes are on the crystal's structure and ground state.", "At its size, the gap in r²SCAN is typically 20 to 40% too narrow, by our tests, and can be under half the real one."]}, "run_times": {"this_property": ["Our DFT code, r²SCAN single point with density of states, 2 runs (22 atoms, 300 k-points, 1,296-point k-mesh for the density of states): 74 to 81 s each on 16 vCPUs (AMD EPYC).", "Of these, the runs added for the analysis of the shells (methods run: r²SCAN) used 22 vCPU-minutes.", "Of these, the runs added for the analysis of the band edges (methods run: r²SCAN) used 20 vCPU-minutes.", "A calculation may also rest on runs that weren't added for it."]}}